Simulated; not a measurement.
{"formula": "NpOBr4", "space_group": "I4/m", "property": "magnetic ground state among collinear orders", "method": {"name": "r²SCAN+rVV10", "program": "dft", "known_error": "On compounds of Ce, Yb and the actinides in our tests, it told rightly whether a magnet has a net moment or is an antiferromagnet in 29 of 41, and gave moments to 30 of 43 that have no magnetic order."}, "notes": ["The moments are spins alone, and a site's is that within a sphere whose radius is about 0.4 of its atom's shortest bond.", "The values with spin–orbit coupling rest on a further run, with no atom moved and the spins started along c. All the others leave it out. A small change in an actinide's spin doesn't show that the coupling matters little.", "A partly filled 5f shell has several states in r²SCAN, and a calculation can end in one that is up to 0.1 eV per atom above the lowest, with another gap and another ranking of the magnetic orders.", "The moments on neptunium are the spins alone, without the orbital moment, which opposes the spin and is usually as large or larger. The real moments on neptunium, and their order, may be quite different, or they may vanish.", "r²SCAN puts the filled 5f levels of neptunium too high and the empty ones too low, so the real gap may be much wider than r²SCAN's, as it was by 1.5 to 2 eV in our tests of three dioxides.", "With spin–orbit coupling a gap in r²SCAN+rVV10 is usually too narrow, so it needn't be nearer the real one than the gap without."], "caution": "Some of these results are doubtful; see the notes after them.", "structure": {"cell": {"a": 9.384, "c": 4.051}, "sites": [["Np", "2a", 0, 0, 0], ["O", "2b", 0, 0, 0.5], ["Br", "8h", 0.0725, 0.2697, 0]], "relaxed_in": "r²SCAN+rVV10", "starting_structure": "a calculated one from the Alexandria database"}, "values": {"magnetic_order": "antiferromagnetic", "kind_of_order_is_decided_in_this_method": true, "net_moment_μB_per_formula_unit": 0.0, "site_moments_μB": {"Np": [1.26, -1.26], "Br": [0.08, -0.08]}, "with_spin_orbit": {"sizes_of_spin_moments_μB": {"Np": 1.12}}, "without_it_on_the_same_k_points": {"sizes_of_spin_moments_μB": {"Np": 1.26}}, "list_of_orders": [{"order": "the ground state's order (spins opposed in all of the Np–Np pairs at 4.05 Å and half at 6.94 Å)", "energy_meV_per_magnetic_atom": -10.0}, {"order": "spins opposed in none of the Np–Np pairs at 4.05 Å and all at 6.94 Å", "energy_meV_per_magnetic_atom": -1.0}, {"order": "spins opposed in none of the Np–Np pairs at 4.05 Å and half at 6.94 Å", "energy_meV_per_magnetic_atom": -0.5}, {"order": "parallel spins", "energy_meV_per_magnetic_atom": 0}]}, "ground_state": {"method": "r²SCAN+rVV10", "program": "dft", "energy_above_hull_meV_per_atom": 60}, "notes_on_the_results": {"notes": ["By their coarse meshes of k-points, the list's energies can be several meV off.", "Spins are opposed in all of the Np–Np pairs at 4.05 Å. The spins form alternating (101) layers, 3.7 Å apart. The pairs that O bridges at over 140° are Np–O–Np at 4.05 Å (180°), all opposed.", "This is the lowest state found from nine collinear starts. The list's distances and energies, per Np, are from rougher runs with fewer k-points, on the structure relaxed from parallel spins. With the full k-points, and relaxed only where that promised a gain, this state lies 10.0 meV per Np below parallel spins. Relaxing this order promised next to no gain, so its structure is the one to which the parallel start relaxed. The list leaves out the state without moments, which lies at +719."]}}